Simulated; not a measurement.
{"material": "amorphous Ge₃₅Sb₂₄Te₂₉S₁₂", "nominal_atomic_percent": {"Ge": 35.0, "S": 12.0, "Sb": 24.0, "Te": 29.0}, "how_its_cells_were_made": "A learned potential (a NEP) cooled 6 melts of about 100 atoms (starting temperature 1200 K) at 0.7 K/ps, under 0.3 GPa, and another, PET-MAD, annealed them. VASP, in r²SCAN+rVV10 without spin, then relaxed each glass's atoms and volume at 0 K. The melts were cooled under a load, which was chosen to bring six trial glasses near their measured densities. So fast a quench leaves more disorder than a real glass has, and the composition may really crystallise or unmix.", "cell": "Number 3 of 6. One cell's values scatter about the glass's.", "atoms_in_the_cell": {"Ge": 35, "S": 12, "Sb": 24, "Te": 29}, "structure": {"method": "A learned potential's quench, last relaxed in r²SCAN+rVV10 by our DFT code.", "cubic_cell_side_angstrom": 14.445, "positions_angstrom": {"Ge": [[8.54, 0.13, 6.19], [1.0, 11.58, 4.17], [2.28, 1.7, 4.76], [6.86, 1.01, 3.09], [3.03, 1.87, 2.33], [0.4, 10.45, 6.41], [14.12, 3.08, 6.33], [3.99, 3.16, 12.31], [9.6, 5.55, 3.54], [13.88, 12.07, 11.43], [2.78, 5.19, 3.72], [3.82, 12.77, 1.43], [3.45, 13.94, 5.38], [13.9, 1.15, 11.45], [7.09, 7.96, 4.91], [12.66, 7.17, 1.38], [3.45, 4.17, 1.34], [6.05, 6.54, 13.13], [5.71, 10.37, 13.21], [6.66, 3.12, 4.34], [11.73, 0.21, 14.35], [0.98, 8.19, 4.27], [0.25, 14.25, 3.41], [10.12, 3.71, 5.08], [5.04, 0.3, 8.43], [7.59, 13.26, 4.18], [10.22, 4.68, 10.14], [11.65, 0.52, 10.58], [9.61, 7.72, 13.15], [10.41, 0.61, 1.97], [11.23, 1.79, 4.02], [0.1, 7.42, 7.59], [11.43, 12.25, 4.22], [11.8, 8.7, 12.46], [12.0, 10.52, 14.13]], "S": [[4.52, 6.6, 11.43], [13.66, 6.94, 9.59], [13.53, 11.89, 7.57], [9.6, 13.05, 2.84], [0.13, 10.04, 10.82], [6.66, 6.55, 6.71], [0.51, 9.88, 2.72], [4.9, 0.61, 1.95], [2.5, 12.84, 7.16], [1.65, 9.03, 7.77], [5.5, 0.03, 6.2], [12.81, 13.23, 2.57]], "Sb": [[11.37, 4.89, 1.66], [1.22, 13.81, 10.51], [6.62, 0.17, 11.82], [12.43, 9.08, 9.85], [7.13, 10.51, 6.09], [11.21, 2.6, 8.63], [8.14, 2.83, 6.57], [5.96, 12.6, 9.78], [4.54, 3.84, 9.71], [4.38, 7.25, 6.97], [8.57, 13.45, 8.7], [10.22, 12.43, 13.56], [2.22, 7.88, 14.33], [2.55, 8.1, 11.46], [11.24, 12.34, 10.87], [13.81, 2.01, 14.13], [11.43, 9.47, 2.04], [3.49, 10.85, 11.79], [11.79, 4.18, 12.34], [6.76, 2.0, 9.54], [0.38, 13.98, 7.72], [7.87, 7.52, 11.09], [2.24, 10.75, 14.41], [14.14, 12.06, 14.09]], "Te": [[6.27, 12.2, 0.49], [12.84, 8.73, 6.1], [9.35, 10.88, 7.79], [1.88, 4.2, 13.58], [11.96, 4.8, 6.58], [8.26, 1.68, 1.02], [0.16, 6.13, 2.74], [13.6, 7.02, 13.36], [7.8, 4.5, 11.11], [9.76, 7.78, 4.87], [7.1, 5.22, 2.85], [9.57, 5.15, 13.94], [1.4, 0.25, 0.85], [13.64, 2.59, 3.56], [11.26, 0.0, 5.96], [9.98, 7.1, 9.11], [3.88, 7.62, 4.05], [4.29, 3.53, 5.36], [3.76, 11.64, 3.99], [3.96, 0.57, 12.62], [7.87, 10.49, 11.67], [5.09, 8.3, 0.49], [1.32, 5.27, 6.74], [10.22, 1.69, 12.48], [2.88, 1.81, 8.64], [5.69, 3.96, 14.22], [4.98, 9.9, 7.74], [13.79, 3.23, 9.8], [8.89, 8.6, 1.09]]}}, "density": {"method": "The volume that VASP's r²SCAN+rVV10 gave after the learned potential's quench.", "known_error": "It was about 4% under the measured density in 32 chalcogenide glasses and films.", "g_per_cm3": 5.26}, "thermal_conductivity": {"method": "Calculated by the harmonic theory of Allen and Feldman, in r²SCAN+rVV10 without spin, by our plane-wave PAW DFT code. That relaxed the cell's atoms again at its volume, to 0.003 eV/Å, and found its force constants by perturbation theory, at 300 eV and Γ. They were interpolated to 4×4×4 wavevectors, with the long-ranged forces of the Born charges. A mode's diffusivity sums its couplings to the others by the heat flux, and we gave that sum's delta function a Gaussian's standard deviation of 0.38 meV, which is four spacings of the lower half of the modes. The modes have Bose–Einstein statistics, and the structure is frozen at every temperature. Anharmonicity, the long free paths of sound waves, any electrons' heat and a film's interfaces are left out.", "known_error": "It usually reads low, and it failed its check on changes. For about 35 chalcogenide glasses and films at room temperature, it gave a median of about 0.75 of the measured value, and 0.6 to 1.15 for eight in ten. Most bulk selenides read about 0.7, as did Ge₂Sb₂Te₅, the best-measured film, while one laboratory's films and two Te-rich glasses mostly read high. It followed the changes among bulk Ge–Ga–Se glasses, but among like tellurides it did worse than assuming none. Other temperatures are unchecked, and many such glasses soften or crystallise below 600 K.", "at_300_k_w_per_m_k": 0.145, "along_x_y_and_z_at_300_k_w_per_m_k": [0.142, 0.161, 0.133], "by_temperature_w_per_m_k": {"100 K": 0.134, "150 K": 0.141, "200 K": 0.143, "250 K": 0.145, "300 K": 0.145, "400 K": 0.146, "500 K": 0.147, "600 K": 0.147}}, "dielectric_response": {"method": "Perturbation theory in r²SCAN+rVV10 by our DFT code, on one shifted k-point, with the ions' part from the harmonic modes at Γ. One soft mode can dominate that part in a cell.", "known_error": "These weren't checked against measurements, and defect levels in a quenched cell's gap can inflate them. In 99 chalcogenide cells the electronic constant was a median 6% above that of a method in VASP, and the static one 9%. In this cell, the program warned that the k-points may be too few for this response.", "electronic_dielectric_constant": 18.0, "static_dielectric_constant": 31.5, "mean_born_charges_e": {"Ge": 1.6, "S": -2.43, "Sb": 1.19, "Te": -1.91}}, "run_times": ["r²SCAN+rVV10 relaxation, perturbation theory with a field and Allen–Feldman sums in our DFT code (100 atoms): 905 s on 16 vCPUs (AMD EPYC)."]}